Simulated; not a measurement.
{"formula": "Cd4MnSe5", "space_group": "I-4", "property": "relaxed structure and formation energy", "method": {"name": "r²SCAN+rVV10", "program": "dft"}, "notes": ["A learned potential took the relaxation's first steps, and DFT finished it. No distortion of lower symmetry was looked for, except any that an order of spins or orbitals brings, so the crystal may be unstable against one.", "The hull is built from a list of measured and predicted phases of these elements, in the same method. Most of those were relaxed by a learned potential and then loosely by DFT, which in a few left the potential's cell as it was.", "In our tests the cohesive energies of 22 transition metals missed by 0.4 eV per atom on average, and a compound carries its elements' errors in proportion.", "A label such as Se1 counts that element's sites, in the structure's order.", "The formation energy is relative to hcp Cd, antiferromagnetic δ-Mn (lower in r²SCAN+rVV10 than its usual form) and trigonal Se.", "Its gap is called direct or indirect in the zone of the magnetic cell, which is twice as large as the crystal's primitive cell and folds its bands.", "Without a U, the gap in r²SCAN+rVV10 of a compound with moments on an open d shell can be several times too narrow.", "r²SCAN+rVV10 can choose the wrong magnetic order, or give one to a crystal that really has none."], "structure": {"cell": {"a": 9.559, "c": 6.05}, "sites": [["Cd", "8g", 0.1006, 0.2977, 0.5007], ["Mn", "2a", 0, 0, 0], ["Se", "2c", 0, 0.5, 0.25], ["Se", "8g", 0.0961, 0.8062, 0.7599]], "relaxed_in": "r²SCAN+rVV10", "before_relaxation": {"source": "a calculated one, made by putting other elements into a structure from the Materials Project or the Crystallography Open Database and relaxing it with the learned potential PET-OMat", "space_group": "I-4", "cell": {"a": 9.711, "c": 6.141}, "sites": [["Cd", "8g", 0.1013, 0.2976, 0.5011], ["Mn", "2a", 0, 0, 0], ["Se", "2c", 0, 0.5, 0.25], ["Se", "8g", 0.0951, 0.8077, 0.7612]]}}, "values": {"formation_energy_eV_per_atom": -0.758, "energy_above_hull_meV_per_atom": 9, "cohesive_energy_eV_per_atom": 2.99, "band_gap_eV": 1.22, "gap_is_direct": true, "least_direct_gap_eV": 1.22, "density_g_per_cm3": 5.4, "volume_Å3_per_atom": 27.64, "magnetic_order": "antiferromagnetic", "kind_of_order_is_decided_in_this_method": true, "net_moment_μB_per_formula_unit": 0.0, "dimensions_of_bonding": 3, "is_polar": false, "nearest_neighbours_Å": {"Mn–Se": 2.53, "Cd–Se": 2.64}, "neighbours": {"Cd": "4 Se at 2.64 Å [CdSe₄ tetrahedron]", "Mn": "4 Se at 2.53 Å [MnSe₄ tetrahedron]", "Se1": "4 Cd at 2.64 Å", "Se2": "1 Mn at 2.53 Å and 3 Cd at 2.64 Å"}, "lowest_mixture_of_other_formulas": [{"formula": "CdSe", "space_group": "P6_3mc", "share_of_atoms": 0.8, "formation_energy_eV_per_atom": -0.726, "structure_is_from": "the Materials Project"}, {"formula": "MnSe", "space_group": "P6_3/mmc", "share_of_atoms": 0.2, "formation_energy_eV_per_atom": -0.93, "structure_is_from": "the Materials Project"}], "energy_above_that_mixture_meV_per_atom": 9}, "notes_on_the_results": {"notes": ["Through its 4 Se, Cd shares corners with 9 Cd (Cd–Se–Cd 107 to 110°) and 3 Mn. Through its 4 Se, Mn shares corners with 12 Cd.", "Another structure of this formula, one built by analogy with a form of Zn₄MnSe₅, in space group Cm, is level with the crystal, and has nearly the same volume.", "The relaxed crystal is itself among the listed phases, one built by analogy with a form of Cd₄MnTe₅."], "on_the_method": {"known_error": "On compounds with a large volume per atom in our tests, it missed measured formation enthalpies by 0.06 eV per atom and volumes by 1.7% on average. Its competing phases and elements may have used any of our builds. Put on one zero, their energies agreed within 0.13 meV per atom in nine of ten, but about one magnetic run in fifty ended in another state."}}, "run_times": {"relaxation_and_ground_state": ["r²SCAN+rVV10 single point, 6 runs (10 atoms, spin-polarised): from 19 s (81 k-points, light settings) to 47 s (160 k-points) on 4 vCPUs, summing to 2.9 min.", "r²SCAN+rVV10 single point, 5 runs (spin-polarised): from 16 s (20 atoms, 45 k-points, light settings) to 78 s (20 atoms, 96 k-points, light settings) on 16 vCPUs, summing to 2.7 min.", "r²SCAN+rVV10 relaxation (10 atoms, 81 k-points, spin-polarised, 5 steps): 34 s on 4 vCPUs (AMD EPYC 9R45).", "r²SCAN+rVV10 single point with band energies, 2 runs (20 atoms, 80 k-points, spin-polarised): 94 s (bands at 3 k-points) and 2.9 min (bands at 38 k-points) on 4 vCPUs (Intel Xeon 6975P-C).", "Together these used 75 vCPU-minutes."]}}